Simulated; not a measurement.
{"formula": "ErPO4", "space_group": "I4_1/amd", "property": "relaxed structure and ground state", "method": {"name": "RPBE", "program": "our DFT code", "in_general": "The crystal is relaxed with density functional theory in our DFT code, a plane-wave PAW code, using RPBE, a GGA functional, with spin. DFT starts from a learned potential's guess (PET-MAD or PET-OMat) where that lies near the starting structure, and from the starting structure too where the guess goes far. A few collinear magnetic orders are tried wherever a moment survives, and the relaxation keeps the starting symmetry unless such an order lowers it. All this is at 0 K, for perfectly ordered crystals, without zero-point energy, spin–orbit coupling, a Hubbard U or long-range dispersion forces.", "caveats": ["Holding 4f in the core can leave false steps in formation energy against La and Lu, which keep it in the valence. We haven't measured them in RPBE. A frozen 4f shell overstates the lanthanides' contraction. In our r²SCAN tests against measured cells, insulators' volumes were typically 2% too large with Pr or Nd and 1 to 2% too small with Dy to Tm, against 0.5% too large with Y, La or Lu.", "Our PAW files hold the 4f electrons of Er in the core, as those of a trivalent ion, so its 4f moments and levels are left out unless a method treats that shell by name."]}, "notes": ["Er is calculated as trivalent, with its 4f electrons held in the core, so their moment and levels are left out. Its PAW file is pslibrary's, regenerated by Quantum ESPRESSO 7.5's atomic code with an added f projector that was set by agreement with VASP.", "Holding 4f in the core can leave false steps in formation energy against La and Lu, which keep it in the valence. We haven't measured them in RPBE. A frozen 4f shell overstates the lanthanides' contraction. In our r²SCAN tests against measured cells, insulators' volumes were typically 2% too large with Pr or Nd and 1 to 2% too small with Dy to Tm, against 0.5% too large with Y, La or Lu."], "values": {"volume_Å3_per_atom": 12.37, "density_g_per_cm3": 5.87, "formation_energy_eV_per_atom": -2.844, "band_gap_eV": 5.86, "least_direct_gap_eV": 5.86, "magnetic_order_without_4f_moments": "none"}, "structure": {"origin_choice": 2, "cell": {"a": 7.008, "c": 6.045}, "sites": [["Er", "4a", 0, 0.75, 0.125], ["P", "4b", 0, 0.25, 0.375], ["O", "16h", 0, 0.0762, 0.2127]], "relaxed_in": "RPBE", "starting_structure": "a measured one from the Crystallography Open Database", "before_relaxation": {"space_group": "I4_1/amd", "origin_choice": 2, "cell": {"a": 6.851, "c": 5.997}, "sites": [["Er", "4a", 0, 0.75, 0.125], ["P", "4b", 0, 0.25, 0.375], ["O", "16h", 0, 0.0743, 0.216]]}}, "measured": ["Measured at an unlisted temperature: a = 6.851 Å and c = 5.997 Å (Ni et al., American Mineralogist 80, 21, 1995; COD 9001658). The relaxed volume is 5.5% larger. In the measured cell, the relaxed fractional coordinates put every atom within 0.03 Å of its measured place."], "notes_on_the_results": {"notes": ["Relaxed ErPO₄: space group I4_1/amd, 12 atoms in the primitive cell, 12.37 Å³ per atom, 5.87 g/cm³", "Neighbours: Er has 8 O (4 at 2.35 and 4 at 2.38 Å) [distorted ErO₈ triangular dodecahedron]. P has 4 O at 1.56 Å. O has 1 P at 1.56 Å and 2 Er at 2.35 and 2.38 Å. The shortest Er–Er distance is 3.82 Å.", "Formation energy: −2.844 eV per atom, from hcp Er (space group P6_3/mmc), black P (space group Cmce; measured enthalpies usually start from red P or else from white P, which lies higher) and O₂ molecules.", "Magnetism: no moments survive from a start with parallel spins. Er's 4f moment is left out, since its 4f electrons are held in the core.", "Band gap (RPBE): 5.86 eV, direct, at Γ."]}, "run_times": {"this_calculation": ["Our DFT code, RPBE single point, 2 runs (12 atoms): 7 s (256 k-points) and 8 s (4×4×4 k-mesh, spin-polarised) on 4 vCPUs (Intel Xeon).", "Our DFT code, RPBE relaxation (12 atoms, 4×4×4 k-mesh, 7 steps): 20 s on 4 vCPUs (Intel Xeon).", "Our DFT code, RPBE single point with band energies, 3 runs (12 atoms, 4×4×4 k-mesh): from 4 s (bands at 9 k-points) to 9 s (bands at 60 k-points) on 4 vCPUs (Intel Xeon), summing to 17 s.", "Together these used 3.5 vCPU-minutes."]}}